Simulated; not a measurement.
{"formula": "Ba2NbO3N", "space_group": "Immm", "property": "refractive index and optical absorption", "method": {"name": "r²SCAN by independent particles, moved to HSE06's gap, without excitons, local fields, phonons or spin–orbit coupling", "program": "dft", "known_error": "In our tests on 54 crystals with direct gaps over 1.2 eV, it missed the refractive index measured below the gap by 3% on average, while Abbe numbers were about a quarter too high, and absorption near the edge was often only half the measured."}, "notes": ["The onsets share the error of HSE06's gap. In our tests on 150 semiconductors to which it gave 1 to 4 eV, HSE06 missed the measured gap by 0.3 eV on average, and was up to about 1 eV too narrow in ionic ones."], "caution": "Some of these results are doubtful; see the notes after them.", "values": {"refractive_index_at_long_wavelengths": 2.42, "electronic_permittivity": 5.88, "refractive_index_at_589_nm": 2.67, "refractive_index_at_589_nm_by_polarisation": {"along a": 2.19, "along b": 3.34, "along c": 2.34}, "birefringence_at_long_wavelengths": 0.473, "birefringence_at_589_nm": 1.147, "abbe_number": null, "onset_of_direct_absorption_at_1_per_μm_eV": 1.29, "onset_above_band_gap_eV": 0.01, "onset_of_direct_absorption_at_10_per_μm_eV": 3.3, "direct_absorption_at_589_nm_per_μm": 1.4, "efficiency_of_an_ideal_solar_cell_0.5_μm_thick_by_direct_absorption_percent": 28.4}, "structure": {"cell": {"a": 4.102, "b": 4.116, "c": 13.481}, "sites": [["Ba", "4i", 0, 0, 0.3546], ["Nb", "2a", 0, 0, 0], ["O", "2b", 0, 0.5, 0.5], ["O", "4i", 0, 0, 0.1511], ["N", "2d", 0.5, 0, 0.5]], "relaxed_in": "r²SCAN", "starting_structure": "a calculated one from the Alexandria database"}, "ground_state": {"method": "r²SCAN", "program": "dft", "energy_above_hull_meV_per_atom": 44, "magnetic_order": "none"}, "notes_on_the_results": {"notes": ["Every transition is moved up by 0.71 eV, which makes the least direct gap 1.28 eV, as in HSE06. That is also its band gap.", "The transition across r²SCAN's least direct gap, at Γ, is weak: its Kane energy 2|p|²/m is 0.28 eV, as a mean over polarisations (0.83 along a, 0.00 along b and 0.00 along c). The first transition at that point whose mean Kane energy is 1 eV or more lies 0.92 eV higher.", "Some polarisation reaches 1 per μm at 1.28 eV, and at 2.74 eV all of them do, a spread of 1.46 eV. By axis, it is first reached at 1.28 eV along a, 1.58 eV along b and 2.74 eV along c.", "Up to 8 eV, the mean ε₂, smoothed by 0.1 eV, has peaks of 0.68 at 1.4 eV, 1.9 at 2.4 eV, 4.3 at 3.7 eV and 4.6 at 5.4 eV.", "Light of 589 nm lies above the direct gap, so the index there is the real part of a complex one, which we haven't tested and which can change fast with the wavelength. The mean index doesn't rise from 656 nm to 486, where it is 2.55 and 2.54, so it has no Abbe number.", "Sunlight (AM1.5G) offers 36.3 mA/cm² above the band gap of 1.28 eV, of which a film 500 nm thick on a mirror, with no reflection at its front, absorbs 31.4. With only the radiative loss of a perfect absorber with that gap, a film's efficiency would be 28.4%. That is as uncertain as the absorption near the edge.", "The shift exceeds the gap that it corrects, so the strength of the absorption near the edge is uncertain.", "The remaining notes are on the crystal's structure and ground state.", "The crystal lies 44 meV per atom above another structure of this formula, one from OQMD in space group Cmcm.", "At its size, the gap in r²SCAN is typically 20 to 40% too narrow, by our tests, and can be under half the real one."]}, "run_times": {"this_property": ["HSE06 single point with band energies (7 atoms, 147 k-points, bands at 2 k-points): 14 s on 16 vCPUs (AMD EPYC).", "r²SCAN single point with independent-particle optics (7 atoms, 288 k-points, 144-point k-mesh for the optics, 67 bands, k·p interpolation between the k-points): 32 s on 4 vCPUs (AMD EPYC).", "r²SCAN single point with independent-particle optics (7 atoms, 288 k-points, 1 k-point for the optics, 26 empty bands): 13 s on 4 vCPUs (AMD EPYC).", "Together these used 6.7 vCPU-minutes."]}}